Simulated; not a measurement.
{"formula": "La4BiSbS2", "space_group": "P2/m", "property": "orbital make-up of the electronic states", "method": {"name": "r²SCAN+rVV10, with Löwdin's projections of the states", "program": "our DFT code", "known_error": "In our tests on 61 crystals, our DFT code and VASP agreed within 0.05 eV on a centre and 1 point on a share nine times in ten, but another choice of orbitals often changes a share by 10 to 60% of itself, and typically moves a centre by 0.1 eV, or by 0.3 for an early metal's d and 0.7 for a metal's p."}, "notes": ["Our DFT code projects the states on free atoms' orbitals, made orthogonal by Löwdin's method, and our own script averages over energy, so counts and shares are approximate.", "A shell's centre is the mean energy of the middle 80% of its filled states, over all its element's atoms, and its marks are the means around their 10% and 90% points. Its count includes its share of the bonds, so a formally empty shell has one too.", "Energies are from the Fermi level, and states are counted down to −12 eV, or −17 for La 5d, Bi 6s, Bi 6p, Sb 5s, Sb 5p and S 3p. A shell may have gaps between its marks, so its centre is a mean and needn't be a level. Weight in a distant band can pull a mark far out, and the centre too.", "Densities of states are of both spins, and are converged to about 5%, except beside narrow peaks and in dips. Those at the Fermi level are averaged over about 0.1 eV, so beside a steep edge they take in its tail.", "The rest of the states lies in shells that aren't named, such as most elements' outer s, or in no orbital, as between the atoms. Most metals' empty p shells aren't projected on, so their neighbours' counts and shares take in part of that weight.", "The d shell of La is wide enough to take in part of the neighbours' states, so its weight in the filled states and at the Fermi level can be too high.", "The f shell of La is empty in the free atom, so its count is mixed in from other states, and its weight in the filled states and at the Fermi level depends much on the projection.", "These states are calculated without spin–orbit coupling, which would split Bi 6p and Sb 5p."], "values": {"filled_shells": {"La 5d": {"electrons_per_atom": 2.0, "centre_eV": null, "lower_mark_eV": null, "upper_mark_eV": -0.4}, "La 4f": {"electrons_per_atom": 0.2, "centre_eV": -2.0, "lower_mark_eV": -4.7, "upper_mark_eV": -0.1}, "Bi 6s": {"electrons_per_atom": 1.5, "centre_eV": -10.68, "lower_mark_eV": -10.8, "upper_mark_eV": -10.6}, "Bi 6p": {"electrons_per_atom": 3.6, "centre_eV": -2.14, "lower_mark_eV": -3.0, "upper_mark_eV": -1.4}, "Sb 5s": {"electrons_per_atom": 1.5, "centre_eV": -9.07, "lower_mark_eV": -9.2, "upper_mark_eV": -8.7}, "Sb 5p": {"electrons_per_atom": 3.7, "centre_eV": -2.25, "lower_mark_eV": -3.0, "upper_mark_eV": -1.5}, "S 3p": {"electrons_per_atom": 4.6, "centre_eV": -4.47, "lower_mark_eV": -4.9, "upper_mark_eV": -3.6}}, "states_at_the_fermi_level_per_eV_per_atom": 0.48, "mean_states_per_eV_per_atom_in_ranges_from_the_fermi_level": {"−1.5 to 0 eV": 0.27, "−0.3 to 0 eV": 0.44, "0 to 0.3 eV": 0.45, "0 to 1.5 eV": 0.8}, "shares_at_the_fermi_level_percent": {"La 5d": 71, "La 4f": 14, "Bi 6p": 4, "Sb 5p": 3, "S 3p": 3, "the rest": 6}, "states_at_the_fermi_level_per_eV_per_atom_of_its_element": {"La 5d": 0.68, "La 4f": 0.13, "Bi 6s": 0.002, "Bi 6p": 0.14, "Sb 5s": 0.002, "Sb 5p": 0.12, "S 3p": 0.051}}, "structure": {"cell": {"a": 7.6, "b": 4.41, "c": 7.644, "beta": 109.61}, "sites": [["La", "2m", 0.2718, 0, 0.7545], ["La", "2n", 0.2741, 0.5, 0.2607], ["Bi", "1a", 0, 0, 0], ["Sb", "1f", 0, 0.5, 0.5], ["S", "1e", 0.5, 0.5, 0], ["S", "1g", 0.5, 0, 0.5]], "relaxed_in": "r²SCAN+rVV10", "starting_structure": "a calculated one from the Alexandria database"}, "ground_state": {"method": "r²SCAN+rVV10", "program": "our DFT code", "energy_above_hull_meV_per_atom": 53, "magnetic_order": "none"}, "notes_on_the_results": {"notes": ["Part of La 5d lies far down, among the s bands, which pull its lower mark down to −8.3 eV, and can pull its centre too, which comes out at −2.85 eV, so neither is given as a value.", "Within 1.5 eV of the Fermi level the density of states, per eV and atom and averaged over about 0.1 eV, is highest (1.99) at the upper end of that range. Within 1.5 eV of the Fermi level it is lowest (0.079) at −0.95 eV."]}, "run_times": {"this_property": ["Our DFT code, r²SCAN+rVV10 single point with density of states (8 atoms, 200 k-points, 1,215-point k-mesh for the density of states): 35 s on 16 vCPUs (AMD EPYC)."]}}